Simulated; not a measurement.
{"formula": "La3Sb", "space_group": "Pm-3m", "property": "plasma frequency and Fermi velocity", "method": {"name": "r²SCAN+rVV10", "program": "The DFT code and BoltzTraP2 26.3.1", "known_error": "In our tests on 28 metals, its plasma frequencies missed the measured ones by 13% in the median and were mostly too high, most of all in the magnets Fe and FeSn, at 1.7 and 2.6 times the measured."}, "notes": ["BoltzTraP2 interpolated the bands from 84 irreducible k-points. The sums over the Fermi surface are at 300 K, without spin–orbit coupling. The plasma frequency is Drude's, unscreened. All electrons are taken to have one mean free path λ, which isn't calculated. Correlations that make electrons heavier are left out."], "caution": "The crystal's structure or ground state is in some doubt; see the notes after the results.", "values": {"plasma_frequency_eV": 4.86, "rms_fermi_velocity_1e5_m_per_s": 5.1, "resistivity_times_mean_free_path_1e-16_ohm_m2": 11.2}, "structure": {"cell": {"a": 4.972}, "sites": [["La", "3c", 0, 0.5, 0.5], ["Sb", "1a", 0, 0, 0]], "relaxed_in": "r²SCAN+rVV10", "starting_structure": "a calculated one from the Alexandria database"}, "ground_state": {"method": "r²SCAN+rVV10", "program": "dft", "energy_above_hull_meV_per_atom": 73, "magnetic_order": "none"}, "notes_on_the_results": {"notes": ["On their own k-mesh, these sums have 1.07 states per eV and atom at the Fermi level.", "The remaining notes are on the crystal's structure and ground state.", "Another structure of this formula, one built by analogy with a form of Y₃Sb, in space group P4_2/n, lies 45 meV per atom below the crystal."]}, "run_times": {"this_property": ["r²SCAN+rVV10 single point with band energies, 2 runs (4 atoms, 500 k-points): 10 s (bands at 40 k-points) and 12 s (bands at 84 k-points) on 4 vCPUs (Intel Xeon).", "r²SCAN+rVV10 single point with band energies (4 atoms, 500 k-points, bands at 320 k-points): 12 s on 16 vCPUs (Intel Xeon).", "BoltzTraP2, band interpolation and Boltzmann transport, 2 runs (4 atoms, 6 bands): 6 s (40 irreducible k-points) and 6 s (84 irreducible k-points) on 4 vCPUs (Intel Xeon).", "Together these used 5.5 vCPU-minutes."]}}